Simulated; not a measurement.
{"formula": "Mg2PdAu", "space_group": "P4/mmm", "property": "orbital make-up of the electronic states", "method": {"name": "r²SCAN, with Löwdin's projections of the states", "program": "our DFT code", "known_error": "In our tests on 61 crystals, our DFT code and VASP agreed within 0.05 eV on a centre and 1 point on a share nine times in ten, but another choice of orbitals often changes a share by 10 to 60% of itself, and typically moves a centre by 0.1 eV, or by 0.3 for an early metal's d and 0.7 for a metal's p."}, "notes": ["Our DFT code projects the states on free atoms' orbitals, made orthogonal by Löwdin's method, and our own script averages over energy, so counts and shares are approximate.", "A shell's centre is the mean energy of the middle 80% of its filled states, over all its element's atoms, and its marks are the means around their 10% and 90% points. Its count includes its share of the bonds, so a formally empty shell has one too.", "Energies are from the Fermi level, and states are counted down to −12 eV. A shell may have gaps between its marks, so its centre is a mean and needn't be a level. Weight in a distant band can pull a mark far out, and the centre too.", "Densities of states are of both spins, and are converged to about 5%, except beside narrow peaks and in dips. Those at the Fermi level are averaged over about 0.1 eV, so beside a steep edge they take in its tail.", "These states are calculated without spin–orbit coupling, which would split Au 5d."], "caution": "Some of these results are doubtful; see the notes after them.", "structure": {"cell": {"a": 3.21, "c": 6.441}, "sites": [["Mg", "2g", 0, 0, 0.2403], ["Pd", "1c", 0.5, 0.5, 0], ["Au", "1d", 0.5, 0.5, 0.5]], "relaxed_in": "r²SCAN", "starting_structure": "a calculated one from the Open Quantum Materials Database"}, "values": {"filled_shells": {"Pd 4d": {"electrons_per_atom": 9.7, "centre_eV": -3.11, "lower_mark_eV": -4.3, "upper_mark_eV": -2.1}, "Au 5d": {"electrons_per_atom": 9.8, "centre_eV": -5.14, "lower_mark_eV": -6.1, "upper_mark_eV": -3.8}}, "states_at_the_fermi_level_per_eV_per_atom": 0.3, "mean_states_per_eV_per_atom_in_ranges_from_the_fermi_level": {"−1.5 to 0 eV": 0.29, "−0.3 to 0 eV": 0.32, "0 to 0.3 eV": 0.29, "0 to 1.5 eV": 0.27}, "shares_at_the_fermi_level_percent": {"Pd 4d": 15, "Au 5d": 4, "the rest": 81}, "states_at_the_fermi_level_per_eV_per_atom_of_its_element": {"Pd 4d": 0.17, "Au 5d": 0.048}}, "ground_state": {"method": "r²SCAN", "program": "our DFT code", "energy_above_hull_meV_per_atom": 1, "magnetic_order": "none"}, "notes_on_the_results": {"notes": ["Within 1.5 eV of the Fermi level the density of states, per eV and atom and averaged over about 0.1 eV, is highest (0.33) at −0.30 eV. Within 1.5 eV of the Fermi level it is lowest (0.23) at +1.45 eV.", "The rest of the states lies in shells that aren't named, such as most elements' outer s, or in no orbital, as between the atoms. At the Fermi level it is so large that the named shells are a poor description. Most metals' empty p shells aren't projected on, so their neighbours' counts and shares take in part of that weight."]}, "run_times": {"this_property": ["Our DFT code, r²SCAN single point with density of states (4 atoms, 726 k-points, 4,000-point k-mesh for the density of states): 21 s on 4 vCPUs (AMD EPYC)."]}}